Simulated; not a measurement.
{"material": "amorphous Al₅₀Li₂₅Si₁₃P₁₂ oxide", "family": "silicate glasses and oxynitrides", "design": {"base": "Al", "second": "Si", "second_percent": 13, "third": "Li", "third_percent": 25, "fourth": "P", "fourth_percent": 12, "nitrogen": 0}, "nominal_atomic_percent": {"Al": 20.53, "Li": 10.27, "O": 58.93, "P": 4.93, "Si": 5.34}, "method": "One cell of this glass, which learned potentials quenched from the melt and DFT then relaxed. One cell's values scatter about the glass's. Springs kept the hot anions from pairing. So fast a quench leaves more disorder than a real glass has, and the composition may really crystallise or unmix. VASP then calculated the cells in r²SCAN+rVV10 at one k-point, without spin. A cell counts as relaxed if no force is over 0.15 eV/Å. A learned potential proposes how the ions follow a strain or a field, and directions in which it slides are pinned. That can leave one cell's modulus a fifth too high. The moduli are Voigt's averages, an upper bound. Neighbours are counted within 1.32 times the cation's usual distance to its three nearest anions, and their means are over the cations. The mean bond length averages each kind of bond's median. The formation energy is from the elements' crystals and molecules, whose runs had their own cutoff and k-meshes, with no correction. The electrons' responses are plain r²SCAN's. The spectrum is of independent electrons on a finer mesh, with the empty bands raised by HSE06's shift. Tauc's line is fitted where α is 30,000 to 200,000 per cm, and no gap is given where it ends well below the cells' lowest transitions. The index is at 633 nm, from ε∞ in a finite field, with that spectrum's dispersion.", "check_against_measurements": {"summary": "Against measurements on dense films and bulk glasses of oxides and oxynitrides, this method's mean error, and its root-mean-square error in a change, were: density 1% low and 5% (45 cases); Young's modulus 18% low and 21% (29 cases); index 1% high and 3% (34 cases); dielectric constant κ 3% low and 37% (76 cases); Tauc gap 13% low and 23% (31 cases, and 1 with no value). Over amorphous materials of all sorts, they were 1% high and 2% for 50 bond lengths, and 1% high and 13% for 53 coordination numbers. No formation energy or thermal conductivity was compared.", "properties": {"density": {"bar": "met", "least_change_taken_as_resolved": "12%"}, "Young's modulus": {"bar": "missed, with an error in a change of 21% (23% among films), against a bar of 11% and 64% for predicting no change", "least_change_taken_as_resolved": "26%"}, "refractive index": {"bar": "missed, with an error in a change of 4.1% among films, against a bar of 3.5% and 19% for predicting no change", "least_change_taken_as_resolved": "7%"}, "dielectric constant κ": {"bar": "missed, with an error in a change of 37% (45% among films), against a bar of 15% and 90% for predicting no change", "least_change_taken_as_resolved": "45%"}, "Tauc gap": {"bar": "missed, with an error in a change of 23%, against a bar of 9% and 39% for predicting no change", "least_change_taken_as_resolved": "26%"}, "mean bond length": {"bar": "missed, with an error in a change of 2.7% among films, against a bar of 2% and 22% for predicting no change", "least_change_taken_as_resolved": "4%"}, "mean coordination number": {"bar": "missed, with an error in a change of 13% (15% among films), against a bar of 10% and 69% for predicting no change", "least_change_taken_as_resolved": "17%"}}}, "atoms_in_the_cell": {"Al": 21, "Li": 10, "O": 59, "P": 5, "Si": 5}, "density_g_per_cm3": 2.725, "mean_coordination": 4.268, "mean_bond_length_angstrom": 1.804, "formation_energy_ev_per_atom": -2.955, "static_dielectric_constant": 7.247, "refractive_index": 1.59, "tauc_gap_ev": 6.239, "electronic_dielectric_constant": 2.496, "hse06_gap_between_levels_at_gamma_ev": 5.839, "failures": ["It gave no elastic constants. They came out unstable, which this method's noise can cause."], "structure_from_the_learned_potential": {"cubic_cell_side_angstrom": 10.453, "positions_angstrom": {"Al": [[2.084, 4.062, 4.55], [2.173, 6.84, 6.374], [2.09, 1.822, 5.715], [8.206, 0.511, 5.866], [2.728, 7.011, 9.452], [3.435, 9.702, 9.105], [7.013, 8.89, 0.245], [2.189, 8.552, 1.673], [6.806, 3.057, 0.102], [6.527, 0.395, 8.693], [0.205, 7.075, 2.362], [8.983, 4.382, 2.419], [0.152, 5.712, 10.283], [10.136, 8.827, 5.042], [5.415, 6.023, 0.435], [9.618, 3.284, 5.062], [9.616, 2.249, 0.686], [4.414, 2.267, 9.073], [5.297, 1.068, 1.366], [7.703, 8.459, 7.358], [10.393, 6.023, 5.097]], "Li": [[10.42, 7.736, 8.048], [5.124, 7.962, 4.759], [0.675, 9.175, 9.957], [2.918, 4.273, 7.628], [4.941, 3.725, 5.368], [5.442, 0.688, 5.622], [7.922, 2.445, 7.614], [3.172, 5.66, 1.799], [6.845, 9.199, 3.37], [7.849, 6.986, 1.83]], "O": [[0.866, 2.753, 4.843], [0.326, 8.775, 1.542], [2.695, 9.442, 3.087], [5.146, 5.527, 2.127], [0.481, 7.479, 6.197], [3.779, 7.473, 6.025], [1.444, 4.711, 0.452], [1.535, 1.251, 7.282], [4.673, 0.556, 8.68], [7.401, 9.288, 8.965], [5.844, 10.157, 0.482], [1.923, 6.948, 2.269], [5.095, 2.433, 0.256], [7.493, 0.56, 4.207], [9.959, 7.349, 3.945], [7.281, 1.862, 9.361], [6.329, 7.362, 3.411], [6.126, 8.221, 6.649], [6.856, 0.61, 6.979], [3.175, 0.727, 4.856], [9.615, 4.886, 6.323], [5.07, 3.408, 7.926], [2.15, 2.266, 0.971], [8.664, 9.244, 6.055], [6.236, 4.678, 9.908], [9.681, 5.954, 1.406], [2.72, 2.787, 9.062], [6.606, 7.24, 0.374], [9.542, 0.625, 1.166], [9.007, 2.026, 6.129], [5.016, 9.763, 4.091], [2.831, 8.684, 0.059], [9.78, 9.916, 3.644], [5.612, 5.255, 4.588], [4.272, 8.145, 8.626], [10.445, 3.194, 1.971], [9.92, 4.735, 3.933], [8.308, 2.901, 3.69], [0.3, 2.226, 9.748], [3.11, 3.302, 5.782], [7.479, 5.302, 2.767], [2.361, 9.382, 7.67], [0.812, 10.02, 5.77], [7.489, 4.427, 7.637], [5.351, 5.997, 7.728], [0.883, 7.189, 9.708], [8.314, 3.436, 0.89], [8.165, 8.957, 1.657], [10.447, 9.788, 8.205], [8.555, 6.951, 7.688], [3.784, 6.055, 10.433], [5.933, 2.386, 4.598], [9.648, 4.985, 9.035], [4.005, 0.969, 2.498], [2.471, 6.115, 7.913], [6.66, 1.811, 2.219], [1.708, 5.634, 5.145], [2.442, 4.085, 2.849], [2.171, 0.474, 9.813]], "P": [[6.128, 5.844, 3.318], [7.061, 1.964, 3.707], [3.729, 10.431, 3.637], [1.783, 1.929, 9.943], [1.11, 10.208, 7.271]], "Si": [[6.012, 4.669, 8.264], [8.859, 5.36, 7.705], [1.518, 3.644, 1.629], [4.838, 7.475, 7.261], [9.53, 9.777, 2.084]]}}, "structure_relaxed_by_dft": {"cubic_cell_side_angstrom": 10.455, "positions_angstrom": {"Al": [[2.082, 4.06, 4.548], [2.168, 6.834, 6.374], [2.091, 1.824, 5.716], [8.207, 0.511, 5.866], [2.727, 7.014, 9.458], [3.432, 9.703, 9.109], [7.018, 8.891, 0.246], [2.194, 8.546, 1.675], [6.803, 3.06, 0.108], [6.528, 0.395, 8.701], [0.207, 7.067, 2.365], [8.986, 4.379, 2.414], [0.155, 5.71, 10.277], [10.128, 8.821, 5.045], [5.422, 6.023, 0.438], [9.615, 3.289, 5.057], [9.605, 2.252, 0.674], [4.405, 2.268, 9.077], [5.294, 1.073, 1.371], [7.698, 8.465, 7.36], [10.392, 6.019, 5.094]], "Li": [[10.417, 7.735, 8.052], [5.147, 7.98, 4.784], [0.675, 9.192, 9.963], [2.92, 4.266, 7.623], [4.954, 3.743, 5.376], [5.447, 0.695, 5.622], [7.923, 2.446, 7.614], [3.185, 5.654, 1.807], [6.861, 9.211, 3.368], [7.881, 6.987, 1.811]], "O": [[0.863, 2.753, 4.848], [0.334, 8.774, 1.552], [2.714, 9.427, 3.086], [5.163, 5.534, 2.138], [0.476, 7.472, 6.195], [3.774, 7.466, 6.023], [1.448, 4.708, 0.441], [1.536, 1.238, 7.276], [4.671, 0.554, 8.695], [7.399, 9.289, 8.968], [5.86, 10.164, 0.493], [1.924, 6.942, 2.27], [5.09, 2.434, 0.256], [7.495, 0.571, 4.206], [9.957, 7.348, 3.945], [7.276, 1.868, 9.366], [6.339, 7.376, 3.41], [6.12, 8.226, 6.651], [6.858, 0.607, 6.984], [3.157, 0.721, 4.85], [9.6, 4.886, 6.31], [5.061, 3.408, 7.93], [2.146, 2.257, 0.959], [8.656, 9.244, 6.051], [6.23, 4.676, 9.915], [9.688, 5.95, 1.399], [2.71, 2.777, 9.057], [6.618, 7.237, 0.368], [9.547, 0.633, 1.174], [9.001, 2.031, 6.121], [5.016, 9.776, 4.11], [2.835, 8.689, 0.063], [9.779, 9.912, 3.65], [5.652, 5.272, 4.598], [4.262, 8.148, 8.627], [10.445, 3.194, 1.957], [9.933, 4.737, 3.921], [8.306, 2.912, 3.688], [0.293, 2.225, 9.745], [3.113, 3.3, 5.779], [7.497, 5.319, 2.77], [2.352, 9.377, 7.677], [0.807, 10.004, 5.773], [7.482, 4.425, 7.637], [5.35, 5.998, 7.731], [0.885, 7.193, 9.711], [8.308, 3.44, 0.897], [8.175, 8.957, 1.65], [10.441, 9.791, 8.201], [8.542, 6.952, 7.683], [3.789, 6.065, 10.443], [5.943, 2.397, 4.608], [9.653, 4.986, 9.026], [4.005, 0.96, 2.504], [2.474, 6.115, 7.919], [6.646, 1.827, 2.229], [1.705, 5.628, 5.15], [2.442, 4.076, 2.846], [2.152, 0.465, 9.802]], "P": [[6.15, 5.858, 3.32], [7.062, 1.975, 3.71], [3.728, 10.428, 3.643], [1.771, 1.92, 9.936], [1.106, 10.2, 7.268]], "Si": [[6.005, 4.67, 8.27], [8.852, 5.358, 7.699], [1.52, 3.638, 1.619], [4.83, 7.475, 7.264], [9.539, 9.78, 2.083]]}}, "run_times": ["melt and quench on the learned potential PET-MAD-S 1.6 (with VASP's single points, to correct its pressure), 6 runs (100 to 102 atoms): 6,341 to 11,165 s each on 4 vCPUs (AMD EPYC).", "r²SCAN+rVV10 relaxation in VASP, 6 runs (100 to 102 atoms): 157 to 369 s each on 16 vCPUs (AMD EPYC, Intel Xeon).", "r²SCAN response to a field in VASP, 4 runs (100 to 102 atoms): 457 to 1,172 s each on 16 vCPUs (AMD EPYC, Intel Xeon).", "r²SCAN+rVV10 force constants in VASP, 4 runs (100 to 102 atoms): 540 to 631 s each on 16 vCPUs (AMD EPYC, Intel Xeon).", "r²SCAN+rVV10 elastic constants in VASP, with no result: 924 s on 16 vCPUs (Intel Xeon).", "HSE06 levels in VASP, 4 runs (100 to 102 atoms): 95 to 147 s each on 16 vCPUs (AMD EPYC).", "r²SCAN optical spectrum in VASP, 4 runs (100 to 102 atoms): 336 to 627 s each on 16 vCPUs (AMD EPYC, Intel Xeon).", "r²SCAN+rVV10 elastic constants in VASP, 5 runs (100 to 102 atoms): 670 to 1,472 s each on 16 vCPUs (AMD EPYC)."]}